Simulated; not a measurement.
{"formula": "CuZnAl", "space_group": "Imm2", "property": "relaxed structure and formation energy", "method": {"name": "r²SCAN", "program": "dft", "known_error": "On alloys and other crystals with few anions or none in our tests, it missed measured formation enthalpies by 0.05 eV per atom and volumes by 1.5% on average. Its competing phases and elements may have used any of our builds. Put on one zero, their energies agreed within 0.13 meV per atom in nine of ten, but about one magnetic run in fifty ended in another state."}, "notes": ["A learned potential took the relaxation's first steps, and DFT finished it. No distortion of lower symmetry was looked for, except any that an order of spins or orbitals brings, so the crystal may be unstable against one.", "The hull is built from a list of measured and predicted phases of these elements, in the same method. Most of those were relaxed by a learned potential and then loosely by DFT, which in a few left the potential's cell as it was.", "In our tests the cohesive energies of 22 transition metals missed by 0.4 eV per atom on average, and a compound carries its elements' errors in proportion.", "The states at the Fermi level are averaged over about 0.1 eV.", "The formation energy is relative to fcc Cu, hcp Zn and fcc Al.", "Our list of phases has no other structure of this formula, so none was compared."], "structure": {"cell": {"a": 2.92, "b": 3.564, "c": 7.784}, "sites": [["Cu", "2a", 0, 0, 0], ["Zn", "2a", 0, 0, 0.3348], ["Al", "2a", 0, 0, 0.6628]], "relaxed_in": "r²SCAN", "before_relaxation": {"source": "a calculated one from the Alexandria database", "space_group": "Imm2", "cell": {"a": 2.966, "b": 3.599, "c": 7.899}, "sites": [["Cu", "2a", 0, 0, 0], ["Zn", "2a", 0, 0, 0.3343], ["Al", "2a", 0, 0, 0.6621]]}}, "values": {"formation_energy_eV_per_atom": -0.076, "energy_above_hull_meV_per_atom": 93, "cohesive_energy_eV_per_atom": 3.06, "band_gap_eV": 0.0, "states_at_fermi_level_per_eV_per_atom": 0.2, "unenhanced_sommerfeld_coefficient_mJ_per_K2_per_mol_of_atoms": 0.48, "density_g_per_cm3": 6.39, "volume_Å3_per_atom": 13.5, "magnetic_order": "none", "dimensions_of_bonding": 3, "is_polar": true, "nearest_neighbours_Å": {"Zn–Al": 2.55, "Cu–Zn": 2.61}, "neighbours": {"Cu": "5 Zn (1 at 2.61 and 4 at 2.64 Å), 5 Al (1 at 2.62 and 4 at 2.63 Å) and 2 Cu at 2.92 Å [cuboctahedron]", "Zn": "5 Al (1 at 2.55 and 4 at 2.66 Å), 5 Cu (1 at 2.61 and 4 at 2.64 Å) and 2 Zn at 2.92 Å [cuboctahedron]", "Al": "5 Zn (1 at 2.55 and 4 at 2.66 Å), 5 Cu (1 at 2.62 and 4 at 2.63 Å) and 2 Al at 2.92 Å [cuboctahedron]"}, "lowest_mixture_of_other_formulas": [{"formula": "Cu3ZnAl4", "space_group": "R-3m", "share_of_atoms": 0.667, "formation_energy_eV_per_atom": -0.21, "structure_is_from": "our own calculations"}, {"formula": "Cu17Zn35", "space_group": "P1", "share_of_atoms": 0.206, "formation_energy_eV_per_atom": -0.115, "structure_is_from": "the Materials Project"}, {"formula": "CuZn7", "space_group": "P-6m2", "share_of_atoms": 0.127, "formation_energy_eV_per_atom": -0.048, "structure_is_from": "Alexandria"}], "energy_above_that_mixture_meV_per_atom": 93}, "notes_on_the_results": {"notes": ["No lower state came from starting with parallel spins."]}, "run_times": {"relaxation_and_ground_state": ["The learned potential PET-MAD, first guess at the structure, which DFT may not use (3 atoms): 9 s on 4 vCPUs (AMD EPYC).", "r²SCAN single point, 4 runs (3 atoms): from 8 s (800 k-points, light settings) to 13 s (800 k-points, spin-polarised, light settings) on 4 vCPUs (Intel Xeon), summing to 46 s.", "r²SCAN relaxation (3 atoms, 1,024 k-points, 11 steps): 33 s on 4 vCPUs (Intel Xeon).", "r²SCAN relaxation (3 atoms, 6,000 k-points, 9 steps): 29 s on 16 vCPUs (Intel Xeon).", "r²SCAN single point with band energies (3 atoms, 1,125 k-points, bands at 813 k-points): 25 s on 4 vCPUs (Intel Xeon).", "Together these used 15 vCPU-minutes."]}}